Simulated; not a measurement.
{"formula": "TlCoSbCl6", "space_group": "P312", "property": "magnetic ground state among collinear orders", "method": {"name": "r²SCAN+U+rVV10 (U = 2.3 eV on Co)", "program": "dft", "known_error": "On oxides and halides with a U in our tests, it told rightly whether a magnet has a net moment or is an antiferromagnet in 158 of 184, missed measured ordered moments by 0.3 μB on average, and gave an order to 10 of 11 that really have none. Its competing phases and elements may have used any of our builds. Put on one zero, their energies agreed within 0.13 meV per atom in nine of ten, but about one magnetic run in fifty ended in another state."}, "notes": ["The moments are spins alone, and a site's is that within a sphere whose radius is about 0.4 of its atom's shortest bond.", "The values with spin–orbit coupling rest on a further run, with no atom moved and the spins started along c. All the others leave it out.", "In our tests on five chlorides and bromides, the gap in r²SCAN with a U was up to 1.5 eV too narrow."], "caution": "Some of these results are doubtful; see the notes after them.", "structure": {"cell": {"a": 6.645, "c": 6.861}, "sites": [["Tl", "1a", 0, 0, 0], ["Co", "1d", "1/3", "2/3", 0.5], ["Sb", "1f", "2/3", "1/3", 0.5], ["Cl", "6l", 0.0227, 0.3772, 0.7099]], "relaxed_in": "r²SCAN+U+rVV10 (U = 2.3 eV on Co)", "starting_structure": "a calculated one from the Alexandria database"}, "values": {"magnetic_order": "ferromagnetic", "kind_of_order_is_decided_in_this_method": false, "net_moment_μB_per_formula_unit": 3.0, "magnetisation_T": 0.13, "site_moments_μB": {"Co": 2.68, "Cl": 0.03}, "with_spin_orbit": {"sizes_of_spin_moments_μB": {"Co": 2.68}, "net_spin_moment_μB_per_formula_unit": 3.0}, "without_it_on_the_same_k_points": {"sizes_of_spin_moments_μB": {"Co": 2.68}, "net_spin_moment_μB_per_formula_unit": 3.0}, "list_of_orders": [{"order": "spins opposed in none of the Co–Co pairs at 6.64 Å and all at 6.86 Å", "energy_meV_per_magnetic_atom": -0.4}, {"order": "spins opposed in 2/3 of the Co–Co pairs at 6.64 Å and all at 6.86 Å", "energy_meV_per_magnetic_atom": -0.3}, {"order": "spins opposed in 2/3 of the Co–Co pairs at 6.64 Å and none at 6.86 Å", "energy_meV_per_magnetic_atom": -0.3}, {"order": "parallel spins", "energy_meV_per_magnetic_atom": 0}]}, "ground_state": {"method": "r²SCAN+U+rVV10", "program": "dft", "energy_above_hull_meV_per_atom": 60}, "notes_on_the_results": {"notes": ["By their coarse meshes of k-points, the list's energies can be several meV off.", "The lowest orders that were compared lie within 1 meV per magnetic atom of each other, so in this method the crystal would order only below about 10 K, if at all, unless other pairs of spins couple more strongly.", "The magnetic order is undecided, since the lowest states are too close to rank with confidence. One of them has opposed spins and no net moment, and the values are for another.", "No state is clearly lower than this one, of those found from five collinear starts. The list's distances and energies, per Co, are from rougher runs with fewer k-points, on the structure relaxed from parallel spins. With the full k-points, and relaxed only where that promised a gain, the best other state lies 0.3 meV per Co lower. That is so slight that parallel spins are shown by convention. The gap depends on the order: in r²SCAN+U+rVV10 and on the same k-points, another state, with opposed spins and no net moment, has a gap that is 0.06 eV wider. The list leaves out the state without moments, which lies at +2544.", "The electrons with a U may settle in several states, and this is the lowest that a search found in this cell."]}}